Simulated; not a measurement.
{"formula": "K3GdF6", "space_group": "P2_1/c", "property": "the optical frequencies, with the atoms that move in each", "method": {"name": "lattice dynamics at Γ, starting from the crystal as relaxed in HSEsol", "program": "our DFT code", "as_run": ["Our DFT code calculated the vibrations at Γ by perturbation theory in HSEsol, for the relaxed crystal, in its magnetic order. The force constants come from a coarser k-mesh than usual, on which soft polar vibrations come out too soft."], "in_general": "The harmonic frequencies at the zone centre of the primitive cell are calculated in the ground state's own method and magnetic order, for a metal or an insulator. They leave out the longitudinal shift, anharmonicity and the rest of the zone, so they can't show that a crystal is stable. Against 15 or more crystals' measurements, r²SCAN's and HSE06's highest frequency was typically 2 or 3% off, more if soft. Our DFT code gives the force constants, or VASP the forces on displaced atoms, from which our own scripts take them. The scripts impose the crystal's symmetry and the acoustic sum rule, and find the modes."}, "notes": ["Our DFT code calculated the vibrations at Γ by perturbation theory in HSEsol, for the relaxed crystal, in its magnetic order. The force constants come from a coarser k-mesh than usual, on which soft polar vibrations come out too soft."], "caution": "Some of these results are doubtful; see the notes after them.", "values": {"lowest_optical_vibration_at_Γ_in_cm⁻¹": null, "highest_vibration_at_Γ_without_the_longitudinal_shift_in_cm⁻¹": null}, "structure": {"cell": {"a": 6.305, "b": 6.558, "c": 10.86, "beta": 124.08}, "sites": [["K", "2a", 0, 0, 0], ["K", "4e", 0.2209, 0.0542, 0.7417], ["Gd", "2d", 0.5, 0, 0.5], ["F", "4e", 0.1653, 0.1801, 0.4475], ["F", "4e", 0.2455, 0.7304, 0.4198], ["F", "4e", 0.3991, 0.0679, 0.2741]], "relaxed_in": "HSEsol", "starting_structure": "a calculated one from the Materials Project"}, "notes_on_the_results": {"notes": ["This tool's values are printed only as calculated, and are too unsure to count as results. It has a soft vibration that may be polar, which may need a finer k-mesh than is used for a cell of this size.", "Optical vibrations at Γ in cm⁻¹, each with the element that has the largest share of its kinetic energy: 17 (61% F), 24 (51% F), 36 (63% F), 51 (81% F), 65 (59% Gd), 67 (50% Gd), 71 (80% F), 75 (74% K), 85 (63% F), 89 (57% K), 97 (61% F), 100 (75% K), 103 (90% K), 103 (63% F), 103 (52% K), 106 (64% K), 114 (63% K), 116 (56% F), 125 (74% K), 131 (75% F), 132 (46% K), 134 (57% K), 143 (40% F), 144 (65% K), 144 (65% K), 149 (59% K), 152 (53% K), 154 (48% K), 156 (52% K), 159 (52% F), 160 (42% F), 168 (69% K), 178 (78% F), 178 (72% F), 189 (89% F), 190 (59% F), 203 (99% F), 203 (49% F), 210 (49% F), 212 (69% F), 213 (100% F), 215 (83% F), 216 (96% F), 231 (75% F), 237 (99% F), 346 (85% F), 350 (84% F), 352 (84% F), 361 (100% F), 367 (82% F), 371 (100% F), 373 (100% F), 374 (84% F), 383 (81% F), 396 (99% F), 463 (100% F), 466 (100% F). In a polar crystal these are the transverse frequencies.", "The lowest frequency is too near zero to tell whether the crystal would distort, since for such a vibration a real one under 20 cm⁻¹ can't be told from an imaginary one.", "Each element's frequency in cm⁻¹, if one of its atoms moved in every primitive cell, all in step, with the other atoms held, as a root mean square over sites and directions: K 134, Gd 174 and F 251. The root mean square of all the frequencies at Γ, with the three acoustic ones as zero, is 215 cm⁻¹."]}, "run_times": {"this_calculation": ["Our DFT code, HSEsol DFPT Γ-point phonons with their ground state (20 atoms, 12 k-points, spin-polarised): 45 min on 32 vCPUs (Intel Xeon)."]}}